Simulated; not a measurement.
{"step": "SiHBr3* → SiHBr2* + Br*", "face": "hexagonal MoSi₂(10-11)", "about": "Part of a network of reactions for the thermal atomic layer deposition of MoSi2 on itself. The slab was cut from the crystal at rev-vdW-DF2's lattice (a = 4.612, c = 6.600 Å), and is 6.8 Å thick, with its lowest 45% of atoms held and Si outermost. In rev-vdW-DF2 it had the lowest surface energy, by only 0.7%, of 24 endings of 6 low-index faces that aren't polar, each in its smallest cell, at chemical potentials midway between those of the film's equilibria with its two neighbouring solids. In rev-vdW-DF2's tests of this slab with Cl, CO and an adatom, a finer k-mesh than the energies' moved an energy of adsorption by up to 0.02 eV (1.5%), a wider cell (where the site was the same) by 0.02 eV (1.3%), and more held layers by 0.03 eV (2.0%), where the percentages are of those energies' mean size. The solid MoSi2 of a cycle's reactions is the usual form, against which this one's static energy is +0.028 eV an atom in rev-vdW-DF2. The film is taken to be this form of the crystal, though it may grow in another, or be amorphous.", "method": "Plane-wave PAW DFT in our DFT code. rev-vdW-DF2 made the structures and vibrations, from starts that learned potentials proposed, and r²SCAN+rVV10, optB88-vdW and RPBE are single points on those structures. optB88-vdW is close kin to rev-vdW-DF2, so their agreement shows little, and RPBE has no dispersion, so it binds large fragments too weakly. A star marks what is adsorbed. Each fragment is alone in its cell on a clean face, where a film that grows is crowded and rough. Energies are electronic, with no zero-point energy unless they say so. The slab is Mo18Si42, with its lowest 27 atoms held, in a cell of 1.07 nm² by 25 Å, with a dipole correction. Its k-mesh is 2×2 shifted for structures and 3×3 for energies, which are extrapolated from a Gaussian smearing of 0.2 eV. Each energy had a search for lower electronic states. rev-vdW-DF2's also tested for a magnet, and the other methods have spin only where it found one. Wavenumbers are with the slab held still, so by the reduced mass the stretch of a bond to one of its atoms is too low, by up to about half where that atom is much the lighter. Reactants and products are each at their lowest found, and apart, from runs that aren't among those timed here. For a metal complex that any cycle doses, a whole silane, H2, O2, O3 and N2O, that is only among the forms in which it lands from the gas. Free molecules and solids were relaxed in rev-vdW-DF2 too, in cells and meshes of their own, and each method has one cutoff for them and the slab. Atoms count as bonded within 1.22 times the sum of their covalent radii plus 0.1 Å, and hollows of different stacking aren't told apart.", "search": "The learned potential PET-MAD began 18 scans and 40 guesses with the bonds half made, and refined the lowest, which it also tried at 24 other places. Another learned potential climbed from 32 copies of the lowest tops. DFT tried 3 of the lowest paths, and a lower one may exist. Moves between sites and conformers are taken to be faster than the step. One calculator jumped between all these structures, which is the likely cause of any warning on its trajectory's energy.", "known_errors": ["Against 15 barriers of small molecules on Ru, Rh, Ir and NiAl, derived from measurements (three are those of functionals that match molecular beams, one of them RPBE), the mean absolute error was 0.41 eV (46% of the mean size) in rev-vdW-DF2, 0.50 (55%) in r²SCAN+rVV10, 0.35 (39%) in optB88-vdW and 0.16 (18%) in RPBE. On average rev-vdW-DF2 put the 7 from the gas 0.56 eV (77%) too low, the 5 splittings on the surface 0.29 eV (31%) too low and the 3 recombinations 0.28 eV (22%) too high. In rev-vdW-DF2, 29 differences between them of over 0.2 eV (0.87 on average) were 58% off, and 86% had the right sign. So rev-vdW-DF2 missed our pass mark (0.2 eV and 25%, with differences under 50% off and 85% right in sign). RPBE met it. Trends between faces are barely tested. No measured case had a halogen, a precursor or a large ligand, or was on Mo or a silicide.", "A random 162 steps were searched again on PET-MAD alone, about three times as hard and from another seed. In rev-vdW-DF2 its top was over 0.1 eV lower (about 14% of a typical barrier) in 24, and that much higher in 11. Only 10 of the lower ones were converged saddles that lead to the products, and those were at most 0.5 eV lower.", "As a test of the program alone, VASP made r²SCAN+rVV10 single points on the same structures for 1099 steps of smaller fragments without spin. Its barriers differed from our DFT code's by a mean 0.004 eV (0.6% of their mean size), and by at most 0.03."], "outcome": "The top is a saddle that was converged on DFT's forces, with a negative curvature along its mode. DFT relaxations from its two sides gave the structures before and after it. Those could stop at 0.05 eV/Å, so either may be a shelf and no true minimum. The saddle's mode hardly changes the reacting Si–Br distance, so it's mainly another motion, such as a turn, a slide or an approach to the slab.", "top_above_the_reactants_eV": {"rev-vdW-DF2": 0.3, "r²SCAN+rVV10": 0.33, "optB88-vdW": 0.38, "RPBE": 0.6, "range": "0.30 eV, 75% of their mean size (0.08 eV without RPBE)"}, "top_above_the_free_molecule_eV": {"rev-vdW-DF2": -0.22, "r²SCAN+rVV10": -0.19, "optB88-vdW": -0.25, "RPBE": 0.86, "range": "1.11 eV, 292% of their mean size (0.06 eV without RPBE)", "signs": "differ, but only by RPBE's"}, "reaction_energy_eV": {"rev-vdW-DF2": -1.3, "r²SCAN+rVV10": -1.49, "optB88-vdW": -1.13, "RPBE": -0.55, "range": "0.94 eV, 84% of their mean size (0.36 eV without RPBE)", "signs": "agree"}, "rates": {"about": "By transition-state theory, at kT/h over the highest in free energy of the top and the two sides, with no tunnelling, diffusion or count of equivalent paths. Where two fragments meet, a constant is per site, and is to be multiplied by both coverages. The adsorbate's atoms vibrate harmonically on a rigid slab, with imaginary modes and those under 50 cm⁻¹ raised to that, which understates the entropy of what is loosely bound.", "°C": [200, 300, 400], "forward": {"rev-vdW-DF2_zero_point_change_to_the_top_eV": -0.06, "rev-vdW-DF2_prefactor_over_the_top_at_300_°C_per_s": "1.9e+12", "log10_rate_constant_per_s": {"rev-vdW-DF2": [9.7, 10.2, 10.5], "r²SCAN+rVV10": [9.3, 9.8, 10.2], "optB88-vdW": [8.8, 9.5, 9.9], "RPBE": [6.5, 7.5, 8.3], "range": [3.2, 2.7, 2.2], "range_without_RPBE": [0.9, 0.7, 0.6]}}, "backward": {"rev-vdW-DF2_zero_point_change_to_the_top_eV": -0.03, "rev-vdW-DF2_prefactor_over_the_top_at_300_°C_per_s": "9.8e+12", "log10_rate_constant_per_s": {"rev-vdW-DF2": [-3.8, -0.8, 1.2], "r²SCAN+rVV10": [-6.2, -2.8, -0.5], "optB88-vdW": [-2.8, 0.0, 1.9], "RPBE": [1.0, 3.1, 4.6], "range": [7.2, 5.9, 5.1], "range_without_RPBE": [3.4, 2.8, 2.4]}}, "from_the_gas": {"about": "Of an ideal gas that is trapped at every collision, and then either leaves or takes this step, on 15 sites a nm².", "collisions_per_site_and_s_at_10_Pa": [4900.0, 4500.0, 4100.0], "log10_chance_per_collision": {"rev-vdW-DF2": [-2.3, -2.5, -2.7], "r²SCAN+rVV10": [-2.6, -2.8, -2.9], "optB88-vdW": [-1.9, -2.2, -2.4], "RPBE": [-13.7, -12.0, -10.8], "range": [11.8, 9.8, 8.4], "range_without_RPBE": [0.7, 0.6, 0.5]}}}, "in_rev-vdW-DF2": {"apart": {"SiHBr3*": "no bond to the slab", "Br*": "Br to 1 Mo and 1 Si", "SiHBr2*": "Br to 1 Mo and 1 Si; Si to 1 Mo and 2 Si"}, "along_the_path": {"before": {"eV_against_the_top_on_the_structures_mesh": -0.26, "parting_Si2–Br4_Å": 2.23, "bonded": "no bond to the slab"}, "top": {"eV_against_the_top_on_the_structures_mesh": 0.0, "parting_Si2–Br4_Å": 2.25, "bonded": "H to 1 Mo"}, "after": {"eV_against_the_top_on_the_structures_mesh": -1.39, "parting_Si2–Br4_Å": 3.75, "bonded": "Br to 1 Si (×2); Si to 1 Mo and 1 Si; H to 1 Mo and 1 Si"}}, "at_the_top": {"bonds_to_the_slab_Å": {"H3–Mo(s)": [1.94]}, "own_bonds_Å": {"Br1–Si2": 2.23, "Si2–H3": 1.56, "Si2–Br4": 2.25, "Si2–Br5": 2.22}, "bader_charge_e": -0.12, "bader_charges_e": {"Br1": -0.62, "Si2": 2.35, "H3": -0.6, "Br4": -0.62, "Br5": -0.63}, "work_function_eV": {"clean": 5.07, "with_it": 4.92}, "d_band_centre_of_the_bonded_atoms_when_clean_eV": -0.1, "largest_move_of_a_slab_atom_Å": 0.23, "wavenumbers_cm-1": "127i 18 21 26 58 68 93 107 115 234 412 447 482 736 1719", "structure_Å": "Br1 0.00 0.00 2.51; Si2 0.19 2.19 2.14; H3 0.10 2.98 0.80; Br4 2.28 2.73 2.75; Br5 -1.26 3.28 3.41; Mo(s) 0.00 2.75 -1.12"}}, "notes": ["SiHBr3* is taken as it lands from the gas, with no full bond from its Si to the slab. A form with one may be much lower, and may be the one in which it lands on another face.", "Past the top further bonds part, to give SiBr2* + Br* + H*, so the path doesn't end at the equation's products, and any backward rate follows only from detailed balance.", "In RPBE the reactant lies above the free molecule at this structure, so that method's rates here mean little."], "doubts": ["Some of these results are doubtful; see the notes after them."], "notes_on_the_results": {"doubts": ["Br* moves an atom of the slab by 0.8 Å, so it doesn't simply lie on the face as that was cut.", "SiHBr2* moves an atom of the slab by 0.83 Å, so it doesn't simply lie on the face as that was cut.", "SiHBr2* is 0.14 eV higher in rev-vdW-DF2 in the lowest pose found with no bond past the usual limit."]}, "run_times": ["a search for a fragment's poses with the learned potential PET-MAD (65 atoms): 350 s on 16 vCPUs (AMD EPYC).", "a search for a step's saddles with the learned potential PET-MAD (65 atoms): 1,089 s on 16 vCPUs (Intel Xeon).", "rev-vdW-DF2 search for a saddle and its ends in our DFT code, with the learned potential PET-MAD choosing the steps, 2 runs (65 atoms): 668 to 683 s each on 16 vCPUs (Intel Xeon).", "rev-vdW-DF2 relaxation of a slab in our DFT code (60 atoms): 35 s on 16 vCPUs (Intel Xeon).", "rev-vdW-DF2 single point on a slab in our DFT code, with a search for lower electronic states, 3 runs (60 to 65 atoms): 21 to 159 s each on 16 vCPUs (AMD EPYC, Intel Xeon).", "r²SCAN+rVV10 single point on a slab in our DFT code, with a search for lower electronic states, 2 runs (60 to 65 atoms): 94 to 147 s each on 16 vCPUs (Intel Xeon).", "optB88-vdW single point on a slab in our DFT code, with a search for lower electronic states, 2 runs (60 to 65 atoms): 38 to 39 s each on 16 vCPUs (AMD EPYC, Intel Xeon).", "RPBE single point on a slab in our DFT code, with a search for lower electronic states, 2 runs (60 to 65 atoms): 33 to 63 s each on 16 vCPUs (Intel Xeon).", "searches for saddles and their ends with a learned potential, and not DFT (65 atoms): 13 s on one shared H100.", "rev-vdW-DF2 force constants of an adsorbate by finite differences in our DFT code (65 atoms): 209 s on 16 vCPUs (AMD EPYC)."]}